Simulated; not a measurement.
{"formula": "Na3TaS4", "space_group": "Fdd2", "property": "spin–orbit splittings at the band edges", "method": {"name": "r²SCAN with spin–orbit coupling", "program": "dft", "known_error": "In our tests on 11 semiconductors with no atom heavier than tellurium, r²SCAN's split-off energies were typically 5% under the measured ones (in Carrier and Wei, arXiv:cond-mat/0403409), while its gaps are usually too narrow, and its spin splittings have had only one test against measurement (Sakano et al., arXiv:1205.3005)."}, "notes": ["The bands, and so the gap, were made self-consistent with spin–orbit coupling, with no atom moved.", "The remaining notes are on the crystal's structure and ground state.", "The gap in r²SCAN is typically 20 to 30% too narrow, by our tests."], "structure": {"cell": {"a": 27.12, "b": 28.482, "c": 7.916}, "sites": [["Na", "8a", 0, 0, 0], ["Na", "8a", 0, 0, 0.4833], ["Na", "16b", 0.0028, 0.2469, 0.0132], ["Na", "16b", 0.026, 0.377, 0.7275], ["Na", "16b", 0.0937, 0.144, 0.3671], ["Na", "16b", 0.1105, 0.3434, 0.157], ["Na", "16b", 0.1208, 0.4725, 0.2209], ["Ta", "16b", 0.0104, 0.1147, 0.7969], ["Ta", "16b", 0.1232, 0.0069, 0.2922], ["S", "16b", -0.0002, 0.3447, 0.0534], ["S", "16b", 0.0501, 0.1586, 0.9943], ["S", "16b", 0.0545, 0.0488, 0.7444], ["S", "16b", 0.0566, 0.0535, 0.2485], ["S", "16b", 0.0645, 0.4062, 0.4063], ["S", "16b", 0.0754, 0.2868, 0.7427], ["S", "16b", 0.0836, 0.2494, 0.2959], ["S", "16b", 0.0961, 0.436, 0.8879]], "relaxed_in": "r²SCAN", "starting_structure": "a calculated one from the Materials Project"}, "values": {"r²SCAN_gap_without_the_coupling_eV": 3.0, "r²SCAN_gap_with_the_coupling_eV": 2.98, "valence_top_at": "Γ", "conduction_bottom_at": "Γ", "valence_spin_splitting_meV": 3, "valence_spin_splitting_coefficient_α_eV_Å": "under 0.05", "conduction_spin_splitting_meV": 0, "conduction_spin_splitting_coefficient_α_eV_Å": "under 0.05"}, "ground_state": {"method": "r²SCAN", "program": "dft", "energy_above_hull_meV_per_atom": 0, "magnetic_order": "none"}, "notes_on_the_results": {"notes": ["Without the coupling, neither edge is a threefold level that lies clear of the other bands, so no split-off energy is given.", "Spins at the valence edge: the band's two branches lie 2.6 meV apart. The edge lies 0.039 Å⁻¹ from Γ, where time reversal makes them meet, and under 1 meV higher than the band there. Near Γ they have no splitting that is linear in k, or one with a coefficient under 0.05 eV Å. The fit gives about 0.033, which is too small to be resolved here.", "Spins at the conduction edge: the band's two branches lie within 1 meV of each other. Near Γ they have no splitting that is linear in k, or one with a coefficient under 0.05 eV Å. The fit gives about 0.041, which is too small to be resolved here."]}, "run_times": {"this_property": ["r²SCAN+SOC single point with band energies (64 atoms, 12 k-points, with a search for the band edges over many further k-points): 19 min on 16 vCPUs (Intel Xeon)."]}}